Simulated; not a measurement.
{"formula": "Ni20Al3B6", "space_group": "Fm-3m", "property": "plasma frequency and Fermi velocity", "method": {"name": "r²SCAN", "program": "The DFT code and BoltzTraP2 26.3.1", "known_error": "In our tests on 28 metals, its plasma frequencies missed the measured ones by 13% in the median and were mostly too high, most of all in the magnets Fe and FeSn, at 1.7 and 2.6 times the measured."}, "notes": ["BoltzTraP2 interpolated the bands from 455 irreducible k-points. The sums over the Fermi surface are at 300 K, without spin–orbit coupling. The plasma frequency is Drude's, unscreened. All electrons are taken to have one mean free path λ, which isn't calculated. Correlations that make electrons heavier are left out."], "structure": {"cell": {"a": 10.381}, "sites": [["Ni", "32f", 0.3825, 0.3825, 0.3825], ["Ni", "48h", 0, 0.1691, 0.1691], ["Al", "4a", 0, 0, 0], ["Al", "8c", 0.25, 0.25, 0.25], ["B", "24e", 0.2741, 0, 0]], "relaxed_in": "r²SCAN", "starting_structure": "a calculated one from the Materials Project"}, "values": {"plasma_frequency_eV": 2.91, "rms_fermi_velocity_1e5_m_per_s": 2.71, "resistivity_times_mean_free_path_1e-16_ohm_m2": 17.0}, "ground_state": {"method": "r²SCAN", "program": "dft", "energy_above_hull_meV_per_atom": 0, "magnetic_order": "none"}, "notes_on_the_results": {"notes": ["On their own k-mesh, these sums have 0.43 states per eV and atom at the Fermi level."]}, "run_times": {"this_property": ["r²SCAN single point with band energies, 10 runs (29 atoms, 6×6×6 k-mesh): from 10 s (bands at 20 k-points) to 54 s (bands at 320 k-points) on 16 vCPUs (AMD EPYC), summing to 5.9 min.", "BoltzTraP2, band interpolation and Boltzmann transport, 5 runs (29 atoms): from 5 s (11 bands, 35 irreducible k-points) to 11 s (12 bands, 455 irreducible k-points) on 4 vCPUs (AMD EPYC), summing to 35 s.", "Together these used 96 vCPU-minutes."]}}